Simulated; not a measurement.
{"formula": "Hf2(CN2)N2", "space_group": "P-3m1", "property": "Bader charges", "method": {"name": "r²SCAN, with Bader's analysis of the density", "program": "our DFT code", "known_error": "In our tests on over 100 crystals, our DFT code's and VASP's mean charges of an element differed by 0.01 e in the median, and by about 0.3 e at most, in perchlorates, where our DFT code's match a calculation with all the electrons."}, "notes": ["Sites are numbered by element in the order of the structure's list, and are given only where an element's atoms differ by 0.05 e or more.", "A Bader charge is not an oxidation state: in a salt it's usually smaller, and in an alloy it also counts how the atoms share the space.", "Our own script averages the atoms' charges, and gives any maximum of the density on a bond between two like atoms of a non-metal or metalloid to those atoms.", "The values leave out spin–orbit coupling.", "The remaining notes are on the crystal's structure and ground state.", "The gap in r²SCAN is typically 20 to 30% too narrow, by our tests."], "values": {"mean_charges_e": {"Hf": 2.48, "C": 1.78, "N": -1.68}, "charges_of_unlike_sites_e": {"N1": -1.65, "N2": -1.72}, "mean_basin_volumes_Å3": {"Hf": 10.9, "C": 6.9, "N": 14.3}}, "structure": {"cell": {"a": 3.515, "c": 8.041}, "sites": [["Hf", "2d", "1/3", "2/3", 0.3358], ["C", "1a", 0, 0, 0], ["N", "2c", 0, 0, 0.1524], ["N", "2d", "1/3", "2/3", 0.6057]], "relaxed_in": "r²SCAN", "starting_structure": "a calculated one, made by putting other elements into a structure from the Materials Project or the Crystallography Open Database and relaxing it with the learned potential PET-OMat"}, "ground_state": {"method": "r²SCAN", "program": "our DFT code", "energy_above_hull_meV_per_atom": 0, "magnetic_order": "none"}, "run_times": {"this_property": ["Our DFT code, r²SCAN single point with Bader charges (7 atoms, 540 k-points): 7 s on 4 vCPUs (AMD EPYC)."]}}